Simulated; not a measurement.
{"formula": "MgZn4Ge", "space_group": "F-43m", "property": "Bader charges", "method": {"name": "r²SCAN, with Bader's analysis of the density", "program": "our DFT code", "known_error": "In our tests on over 100 crystals, our DFT code's and VASP's mean charges of an element differed by 0.01 e in the median, and by about 0.3 e at most, in perchlorates, where our DFT code's match a calculation with all the electrons."}, "notes": ["A Bader charge is not an oxidation state: in a salt it's usually smaller, and in an alloy it also counts how the atoms share the space.", "Our own script averages the atoms' charges, and gives any maximum of the density on a bond between two like atoms of a non-metal or metalloid to those atoms.", "Electrons between the atoms, as in an electride, count as an atom's unless the density has a maximum there."], "values": {"mean_charges_e": {"Mg": 1.56, "Zn": -0.28, "Ge": -0.43}, "mean_basin_volumes_Å3": {"Mg": 6.7, "Zn": 17.1, "Ge": 22.8}}, "structure": {"cell": {"a": 7.313}, "sites": [["Mg", "4a", 0, 0, 0], ["Zn", "16e", 0.6254, 0.6254, 0.6254], ["Ge", "4c", 0.25, 0.25, 0.25]], "relaxed_in": "r²SCAN", "starting_structure": "a calculated one from the Alexandria database"}, "ground_state": {"method": "r²SCAN", "program": "our DFT code", "energy_above_hull_meV_per_atom": 161, "magnetic_order": "none"}, "run_times": {"this_property": ["Our DFT code, r²SCAN single point with Bader charges (6 atoms, 1,024 k-points): 16 s on 4 vCPUs (Intel Xeon)."]}}